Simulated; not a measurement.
{"conductor": "Rh (fcc)", "boundary": "Σ3 (7 7 -11)/(-5 -5 13)[1-10] asymmetric tilt boundary", "disorientation_deg": 60.0, "series": ["The resistance of grain boundaries in Rh (fcc): the misorientation of the (111) twin, on other planes through [1-10]", "The resistance of the Σ3 (7 7 -11)/(-5 -5 13)[1-10] asymmetric tilt boundary in cubic conductors"], "method": "Landauer transmission at zero bias between two semi-infinite perfect crystals, from plane-wave PAW DFT in our DFT code, in r²SCAN, PBEsol and LAK (the meta-GGA of Lebeda, Aschebrock and Kümmel), all on one structure. The junction's potential comes from a slab of 203 atoms, with about 15 Å or more of each crystal, k-points that span 38 Å or more, a Gaussian smearing of 0.1 eV and no search for lower electronic states. Each crystal's potential comes from a bulk run of its own. The plane waves fade out smoothly around 450 eV in r²SCAN, 360 eV in PBEsol and 570 eV in LAK. The conductance per area, G, is averaged over the electrons' energies at 300 K, with the atoms at rest, and is summed over 416 inequivalent k-points in r²SCAN, which the program refined. With G₁ and G₂ the perfect crystals' ballistic conductances, the specific resistance is 1/G − (1/G₁ + 1/G₂)/2, a formula that takes the arriving electrons' directions to be randomised. 1 fΩ m² is 10⁻¹⁵ Ω m². In r²SCAN, PBEsol and LAK we left out the program's second self-consistent run, at 300 K and on refined k-points.", "structure_found_by": "The clean boundary is flat, ordered and at 0 K. 1,944 trials on interatomic potentials, ranked by the learned potential PET-MAD, proposed its forms. r²SCAN relaxed the best in a periodic bicrystal, whose boundaries are about 16 Å apart, and this is the lowest that ended soundly, or the simplest that ties with it. It was then set between two perfect crystals at r²SCAN's lattice, which were held at the offset of that bicrystal's grains, and r²SCAN relaxed the 23 Å between them again, in a slab with about 7 Å or more of each.", "tests": "On 15 ordered grain boundaries in 11 conductors, 25 Å of each crystal in the slab changed the resistance by at most 0.5%. Relaxing a region about 10 Å thicker around each of those boundaries changed its resistance by at most 2%. As a second code, SIESTA with TBtrans repeated 200 of our smaller ordered boundaries in PBEsol, on the same structures and by the same formula. Of those, 95 had a guest, and 183 were drawn at random. It gave no result on 2 more. Our DFT code's whole resistance differed from SIESTA's by a median 1.3%, and by at most 20%.", "lab_check": "This method missed its lab check. As a share of what measured polycrystals show for each boundary crossed, which is itself uncertain by up to twofold, the median resistance of clean coincidence boundaries was about 90% in Al, 20% in Cu and 20% in Ni. Against less certain measurements it was about 50% in Au and 80% in Mo. Aluminium's coherent twin resisted 9 times as much as in its one measurement, in each of two programs. Earlier studies by this method missed too, as real boundaries in bulk metals resisted more than the calculated ones.", "results": {"r²SCAN": {"specific_resistance_fOhm_m2": 0.42, "conductance_per_fOhm_m2": 1.17, "perfect_crystal's_ballistic_conductance_per_fOhm_m2": {"lower grain": 2.26, "upper grain": 2.35}, "percent_of_channels_reflected": {"lower grain": 48.3, "upper grain": 50.2}, "percent_that_must_reflect_for_want_of_a_channel_at_the_same_wavevector_of_this_cell": {"lower grain": 2.0, "upper grain": 5.0}, "program's_estimate_of_the_k_sum's_error_in_the_conductance_percent": 0.8}, "PBEsol": {"specific_resistance_fOhm_m2": 0.438, "conductance_per_fOhm_m2": 1.144, "perfect_crystal's_ballistic_conductance_per_fOhm_m2": {"lower grain": 2.25, "upper grain": 2.33}, "percent_of_channels_reflected": {"lower grain": 49.1, "upper grain": 51.0}, "percent_that_must_reflect_for_want_of_a_channel_at_the_same_wavevector_of_this_cell": {"lower grain": 2.0, "upper grain": 5.0}, "program's_estimate_of_the_k_sum's_error_in_the_conductance_percent": 0.8}, "LAK": {"specific_resistance_fOhm_m2": 0.399, "conductance_per_fOhm_m2": 1.207, "perfect_crystal's_ballistic_conductance_per_fOhm_m2": {"lower grain": 2.28, "upper grain": 2.37}, "percent_of_channels_reflected": {"lower grain": 47.2, "upper grain": 49.1}, "percent_that_must_reflect_for_want_of_a_channel_at_the_same_wavevector_of_this_cell": {"lower grain": 1.0, "upper grain": 5.0}, "program's_estimate_of_the_k_sum's_error_in_the_conductance_percent": 0.9}}, "range_across_methods_as_percent_of_their_mean": 9.3, "resistivity_that_one_such_boundary_across_a_line_every_10_nm_would_add_uOhm_cm": {"r²SCAN": 4.2, "PBEsol": 4.38, "LAK": 3.99}, "copper_calculated_likewise": {"boundary": "Σ3 (7 7 -11)/(-5 -5 13)[1-10] asymmetric tilt boundary", "specific_resistance_fOhm_m2": {"r²SCAN": 0.113, "PBEsol": 0.113, "LAK": 0.117}, "this_boundary's_over_that": {"r²SCAN": 3.7, "PBEsol": 3.9, "LAK": 3.4}}, "the_boundary": {"about": "In r²SCAN, for the clean boundary in the periodic bicrystal. A bond joins atoms within 3.24 Å. An atom is disturbed if its neighbours lie, as a root mean square, over a tenth of the shortest bond from their places in either grain.", "lattice_constants_A": [3.801, 3.801, 3.801], "energy_J_m2": 1.159, "excess_volume_A3_per_A2": 0.26, "repeat's_area_A2": 53.4, "the_boundary's_plane_is": "no mirror or glide plane", "disturbed_atoms_per_nm2": 37.4, "net_bonds_missing_per_nm2": 20.6, "shortest_distances_A": {"bicrystal": {"Rh–Rh": 2.56}, "bulk": {"Rh–Rh": 2.69}}}, "its_electrons": {"method": "r²SCAN", "percent_reflected_at_0.15_eV_below_the_Fermi_level_at_it_and_0.15_eV_above": [50, 49, 48], "least_and_most_Bader_charge_e": {"between_the_crystals": {"Rh": [-0.03, 0.03]}, "in_the_lower_crystal": {"Rh": 0.0}}}, "structure": {"repeat_in_the_plane_A": [[2.6874, 0.0, 0.0], [-1.3437, 19.8853, 0.0]], "lower_crystal": {"fills_the_heights_below_A": 5.01, "vectors_A": [[-2.6874, 0.0, 0.0], [1.3437, -19.8853, 0.0], [1.3437, -8.8076, 0.2568]], "atoms_A": [["Rh", 2.687, 0.0, 8.22]]}, "atoms_between_A": [["Rh", 1.344, 6.269, 5.145], ["Rh", 1.344, 17.342, 5.402], ["Rh", 0.0, 8.538, 5.665], ["Rh", 0.0, 19.615, 5.91], ["Rh", 1.344, 10.804, 6.171], ["Rh", 0.0, 2.0, 6.432], ["Rh", 0.0, 13.078, 6.684], ["Rh", 1.344, 4.269, 6.925], ["Rh", 1.344, 15.348, 7.206], ["Rh", 0.0, 6.55, 7.446], ["Rh", 0.0, 17.616, 7.702], ["Rh", 1.344, 8.822, 7.991], ["Rh", 0.0, 0.005, 8.216], ["Rh", 0.0, 11.083, 8.48], ["Rh", 1.344, 2.281, 8.758], ["Rh", 1.344, 13.344, 8.998], ["Rh", 0.0, 4.551, 9.221], ["Rh", 0.0, 15.611, 9.537], ["Rh", 1.344, 6.825, 9.752], ["Rh", 1.344, 17.886, 9.999], ["Rh", 0.0, 9.078, 10.329], ["Rh", 1.344, 0.277, 10.52], ["Rh", 1.344, 11.33, 10.794], ["Rh", 0.0, 2.544, 11.071], ["Rh", 0.0, 13.605, 11.309], ["Rh", 1.344, 4.802, 11.494], ["Rh", 1.344, 15.889, 11.848], ["Rh", 0.0, 7.082, 12.078], ["Rh", 0.0, 18.152, 12.278], ["Rh", 1.344, 9.329, 12.696], ["Rh", 0.0, 0.573, 12.833], ["Rh", 0.0, 11.591, 13.07], ["Rh", 1.344, 2.836, 13.443], ["Rh", 1.344, 13.9, 13.617], ["Rh", 0.0, 5.095, 13.726], ["Rh", 0.0, 16.162, 14.204], ["Rh", 1.344, 7.301, 14.436], ["Rh", 1.344, 18.47, 14.528], ["Rh", 1.344, 0.796, 15.102], ["Rh", 0.0, 9.505, 15.114], ["Rh", 1.344, 11.875, 15.31], ["Rh", 1.344, 4.537, 15.849], ["Rh", 0.0, 14.088, 15.877], ["Rh", 0.0, 17.607, 16.531], ["Rh", 0.0, 6.977, 16.673], ["Rh", 0.0, 2.36, 16.71], ["Rh", 0.0, 11.019, 17.316], ["Rh", 1.344, 15.582, 17.533], ["Rh", 1.344, 0.168, 17.664], ["Rh", 0.0, 4.659, 18.073], ["Rh", 1.344, 8.891, 18.104], ["Rh", 0.0, 13.44, 18.452], ["Rh", 1.344, 17.976, 18.756], ["Rh", 1.344, 2.539, 19.02], ["Rh", 0.0, 6.936, 19.297], ["Rh", 1.344, 11.387, 19.524], ["Rh", 0.0, 15.862, 19.809], ["Rh", 0.0, 0.441, 20.0], ["Rh", 1.344, 4.876, 20.354], ["Rh", 0.0, 9.298, 20.495], ["Rh", 1.344, 13.757, 20.776], ["Rh", 0.0, 18.23, 21.069], ["Rh", 0.0, 2.779, 21.329], ["Rh", 1.344, 7.234, 21.584], ["Rh", 0.0, 11.674, 21.831], ["Rh", 1.344, 16.131, 22.091], ["Rh", 1.344, 0.688, 22.329], ["Rh", 0.0, 5.142, 22.64], ["Rh", 1.344, 9.591, 22.83], ["Rh", 0.0, 14.036, 23.094], ["Rh", 1.344, 18.49, 23.375], ["Rh", 1.344, 3.051, 23.637], ["Rh", 0.0, 7.508, 23.884], ["Rh", 1.344, 11.956, 24.137], ["Rh", 0.0, 16.401, 24.398], ["Rh", 0.0, 0.963, 24.648], ["Rh", 1.344, 5.421, 24.931], ["Rh", 0.0, 9.868, 25.155], ["Rh", 1.344, 14.315, 25.419], ["Rh", 0.0, 18.765, 25.686], ["Rh", 0.0, 3.329, 25.946], ["Rh", 1.344, 7.786, 26.198], ["Rh", 0.0, 12.232, 26.449], ["Rh", 1.344, 16.677, 26.706], ["Rh", 1.344, 1.244, 26.962], ["Rh", 0.0, 5.7, 27.228], ["Rh", 1.344, 10.147, 27.469]], "upper_crystal": {"fills_the_heights_above_A": 27.611, "vectors_A": [[2.6874, 0.0, 0.0], [1.3437, 19.8853, 0.0], [1.3437, 4.4492, 0.2568]], "atoms_A": [["Rh", 0.0, 16.407, 24.401]]}}, "run_times": ["r²SCAN relaxation between two leads, in our DFT code (141 atoms): 25 s on one H100.", "r²SCAN transmission in our DFT code (203 atoms): 302 s on one H100.", "PBEsol transmission in our DFT code (203 atoms): 291 s on one H100.", "LAK transmission in our DFT code (203 atoms): 271 s on one H100."]}